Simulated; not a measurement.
{"formula": "GdPtF7", "space_group": "P2_1/c", "property": "Bader charges", "method": {"name": "r²SCAN, with Bader's analysis of the density", "program": "our DFT code", "known_error": "In our tests on over 100 crystals, our DFT code's and VASP's mean charges of an element differed by 0.01 e in the median, and by about 0.3 e at most, in perchlorates, where our DFT code's match a calculation with all the electrons."}, "notes": ["Sites are numbered by element in the order of the structure's list, and are given only where an element's atoms differ by 0.05 e or more.", "A Bader charge is not an oxidation state: in a salt it's usually smaller, and in an alloy it also counts how the atoms share the space.", "Our own script averages the atoms' charges, and gives any maximum of the density on a bond between two like atoms of a non-metal or metalloid to those atoms.", "The values leave out spin–orbit coupling.", "The remaining notes are on the crystal's structure and ground state.", "The gap of a halide in r²SCAN is typically 25 to 35% too narrow, by our tests.", "With spin–orbit coupling a gap in r²SCAN is usually too narrow, so it needn't be nearer the real one than the gap without.", "r²SCAN can choose the wrong magnetic order, or give one to a crystal that really has none."], "caution": "The crystal's structure or ground state is in some doubt; see the notes after the results.", "values": {"mean_charges_e": {"Gd": 2.41, "Pt": 2.1, "F": -0.64}, "charges_of_unlike_sites_e": {"F1": -0.62, "F2": -0.77, "F3": -0.63, "F4": -0.62, "F5": -0.63, "F6": -0.62, "F7": -0.63}, "mean_basin_volumes_Å3": {"Gd": 13.8, "Pt": 12.1, "F": 14.2}}, "structure": {"cell": {"a": 8.916, "b": 5.493, "c": 12.008, "beta": 117.96}, "sites": [["Gd", "4e", 0.1874, 0.2386, 0.264], ["Pt", "4e", 0.2721, 0.7426, 0.0424], ["F", "4e", 0.0264, 0.7452, 0.9504], ["F", "4e", 0.0355, 0.5995, 0.7312], ["F", "4e", 0.2572, 0.5581, 0.1744], ["F", "4e", 0.275, 0.0374, 0.1318], ["F", "4e", 0.2766, 0.0588, 0.4594], ["F", "4e", 0.2924, 0.5675, 0.414], ["F", "4e", 0.4824, 0.2288, 0.3617]], "relaxed_in": "r²SCAN", "starting_structure": "a calculated one from the Materials Project"}, "ground_state": {"method": "r²SCAN", "program": "our DFT code", "energy_above_hull_meV_per_atom": 0, "magnetic_order": "antiferromagnetic", "kind_of_order_is_decided_in_this_method": false}, "notes_on_the_results": {"notes": ["The basins leave out 3% of the cell, where the density is under 0.001 electrons per bohr³.", "The remaining notes are on the crystal's structure and ground state.", "The magnetic order is undecided, since the lowest states are too close to rank with confidence.", "The ground state's band edges weren't searched for again with spin–orbit coupling, so its gap with that may be too wide."]}, "run_times": {"this_property": ["Our DFT code, r²SCAN single point with Bader charges (36 atoms, 80 k-points, spin-polarised): 2.4 min on 16 vCPUs (AMD EPYC)."]}}